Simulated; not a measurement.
{"material": "amorphous Si₅₄B₄₆ at 2.244 g/cm³", "family": "covalent amorphous films", "design": {"base": "B", "second": "Si", "second_percent": 54, "third": null, "third_percent": 0, "fourth": null, "fourth_percent": 0, "packing": 95}, "nominal_atomic_percent": {"B": 46.0, "Si": 54.0}, "method": "One cell of this glass, which learned potentials quenched from the melt and DFT then relaxed. One cell's values scatter about the glass's. Springs hindered gas molecules from forming while it was hot, and where there is Si they also hinder any O from bonding to C or H. The density is an input. So fast a quench leaves far more dangling bonds than a real film has, and the composition may really crystallise or unmix. VASP then calculated the cells in r²SCAN+rVV10 at one k-point, without spin. A cell counts as relaxed if no force is over 0.15 eV/Å. A learned potential proposes how the ions follow a strain or a field, and directions in which it slides are pinned. That can leave one cell's modulus a fifth too high. The moduli are Voigt's averages, an upper bound. Neighbours are counted within 0.4 Å of the sum of their covalent radii but not across four-membered rings, and their means are over the atoms other than hydrogen. The mean bond length averages each kind of bond's median, and leaves out bonds to hydrogen. The formation energy is from the elements' crystals and molecules, whose runs had their own cutoff and k-meshes, with no correction. The electrons' responses are plain r²SCAN's. The spectrum is of independent electrons on a finer mesh, with the empty bands raised by HSE06's shift. The index is at 633 nm, from ε∞ in a finite field, with that spectrum's dispersion. A defect's absorption can pull a cell's index below √ε∞.", "check_against_measurements": {"summary": "Against measurements on deposited films, at their measured densities, this method's mean error, and its root-mean-square error in a change, were: Young's modulus 15% high and 31% (9 cases, and 4 with no value); index 31% high and 76% (10 cases, and 7 with no value); dielectric constant κ 4% low and 23% (13 cases, and 1 with no value). Over amorphous materials of all sorts, they were 1% high and 2% for 50 bond lengths, and 1% high and 13% for 53 coordination numbers. The index did no better than predicting no change. No formation energy or thermal conductivity was compared.", "properties": {"Young's modulus": {"bar": "missed, with an error in a change of 31%, against a bar of 22% and 143% for predicting no change", "least_change_taken_as_resolved": "37%"}, "dielectric constant κ": {"bar": "missed, with an error in a change of 23%, against a bar of 15% and 40% for predicting no change", "least_change_taken_as_resolved": "27%"}, "mean bond length": {"bar": "missed, with an error in a change of 2.7% among films, against a bar of 2% and 22% for predicting no change", "least_change_taken_as_resolved": "4%"}, "mean coordination number": {"bar": "missed, with an error in a change of 13% (15% among films), against a bar of 10% and 69% for predicting no change", "least_change_taken_as_resolved": "17%"}}, "failed": {"refractive index": "an error in a change of 76%, against a bar of 3.5% and 18% for predicting no change"}}, "atoms_in_the_cell": {"B": 46, "Si": 54}, "density_g_per_cm3": 2.244, "youngs_modulus_gpa": 140.546, "mean_coordination": 4.7, "mean_bond_length_angstrom": 2.088, "formation_energy_ev_per_atom": 0.318, "pressure_gpa": -4.862, "bulk_modulus_gpa": 87.203, "shear_modulus_gpa": 57.068, "hse06_gap_between_levels_at_gamma_ev": 0.237, "failures": ["It gave no response to a field. Its gap in r²SCAN is under 0.25 eV, which is too narrow for a finite field."], "structure_from_the_learned_potential": {"cubic_cell_side_angstrom": 11.422, "positions_angstrom": {"B": [[8.152, 8.664, 2.615], [3.305, 8.31, 2.053], [4.63, 4.37, 4.817], [6.296, 2.634, 8.369], [0.248, 4.028, 7.314], [3.139, 11.142, 1.569], [1.641, 8.627, 1.904], [4.845, 4.719, 1.741], [6.665, 6.979, 5.013], [2.932, 3.967, 4.526], [2.507, 7.767, 0.6], [2.231, 2.664, 3.494], [2.635, 7.84, 5.207], [11.225, 3.377, 5.559], [4.571, 3.166, 10.6], [1.45, 10.398, 1.517], [5.353, 4.825, 9.98], [2.383, 3.084, 1.647], [8.763, 8.28, 1.04], [3.747, 2.212, 9.339], [5.583, 4.596, 3.33], [3.57, 7.232, 6.574], [2.656, 9.855, 2.68], [5.372, 1.815, 9.678], [5.549, 8.081, 4.239], [3.122, 4.654, 1.516], [4.114, 2.561, 4.959], [3.836, 5.184, 3.282], [3.89, 1.511, 6.394], [4.242, 9.773, 1.818], [6.24, 3.285, 9.97], [7.125, 7.904, 3.703], [4.17, 10.401, 0.156], [5.063, 1.627, 3.723], [3.231, 2.362, 7.729], [9.83, 8.901, 2.384], [10.319, 4.106, 4.208], [4.824, 2.015, 7.918], [1.768, 6.904, 6.301], [8.784, 4.718, 4.514], [5.732, 3.104, 4.309], [10.387, 8.803, 0.842], [3.985, 8.653, 0.468], [7.325, 9.293, 1.044], [2.143, 4.334, 2.939], [4.063, 3.272, 0.871]], "Si": [[0.857, 8.917, 11.403], [0.257, 7.49, 7.591], [7.966, 3.199, 7.391], [10.943, 10.843, 1.873], [0.101, 7.74, 2.84], [6.4, 10.302, 8.225], [10.264, 2.554, 7.21], [5.88, 5.799, 0.313], [3.568, 1.498, 2.343], [7.633, 3.031, 5.094], [1.466, 8.985, 9.012], [1.492, 4.901, 5.772], [8.36, 0.637, 5.037], [5.882, 8.164, 11.401], [5.734, 2.814, 2.17], [4.338, 8.879, 5.649], [8.06, 3.061, 10.81], [2.346, 10.932, 11.084], [11.164, 9.364, 4.606], [8.602, 10.558, 7.043], [7.334, 5.635, 3.43], [8.467, 5.431, 7.905], [7.753, 1.952, 1.457], [5.038, 11.127, 6.381], [5.768, 8.148, 9.032], [10.602, 1.46, 0.767], [3.758, 7.189, 3.606], [10.821, 5.453, 8.525], [2.225, 5.85, 0.14], [6.19, 0.044, 4.268], [0.796, 1.796, 4.709], [6.059, 9.615, 2.79], [1.019, 2.713, 0.089], [5.15, 5.931, 6.153], [0.387, 5.32, 3.485], [9.175, 1.007, 10.391], [9.5, 4.548, 0.563], [9.711, 3.043, 2.384], [2.119, 0.39, 6.119], [10.203, 0.432, 8.264], [2.162, 3.969, 7.991], [5.662, 11.367, 10.389], [8.105, 6.336, 1.194], [7.565, 11.23, 0.324], [0.132, 4.88, 10.833], [1.962, 1.385, 9.781], [1.06, 11.25, 8.208], [3.366, 5.394, 9.533], [9.854, 8.469, 6.349], [6.197, 5.892, 8.395], [2.135, 9.811, 4.682], [3.469, 7.662, 8.555], [10.522, 0.172, 4.067], [8.498, 6.51, 5.77]]}}, "structure_relaxed_by_dft": {"cubic_cell_side_angstrom": 11.422, "positions_angstrom": {"B": [[8.13, 8.671, 2.652], [3.328, 8.313, 2.065], [4.64, 4.371, 4.814], [6.27, 2.61, 8.34], [0.25, 4.053, 7.265], [3.145, 11.138, 1.583], [1.656, 8.599, 1.897], [4.85, 4.72, 1.725], [6.617, 7.002, 5.055], [2.928, 3.95, 4.514], [2.522, 7.748, 0.598], [2.233, 2.661, 3.507], [2.622, 7.835, 5.199], [11.256, 3.39, 5.571], [4.567, 3.148, 10.567], [1.462, 10.423, 1.497], [5.385, 4.776, 9.949], [2.374, 3.084, 1.636], [8.778, 8.252, 1.104], [3.747, 2.192, 9.27], [5.565, 4.604, 3.319], [3.533, 7.208, 6.556], [2.647, 9.848, 2.676], [5.358, 1.773, 9.697], [5.527, 8.111, 4.283], [3.108, 4.656, 1.497], [4.119, 2.611, 4.956], [3.822, 5.171, 3.282], [3.863, 1.543, 6.345], [4.261, 9.763, 1.827], [6.253, 3.221, 9.968], [7.091, 7.93, 3.744], [4.211, 10.378, 0.147], [5.068, 1.631, 3.699], [3.315, 2.487, 7.627], [9.823, 8.939, 2.471], [10.249, 4.05, 4.22], [4.812, 1.866, 7.924], [1.762, 6.921, 6.361], [8.792, 4.829, 4.523], [5.737, 3.095, 4.319], [10.423, 8.759, 0.926], [4.006, 8.613, 0.481], [7.346, 9.274, 1.07], [2.137, 4.356, 2.928], [4.043, 3.282, 0.83]], "Si": [[0.832, 8.912, 11.418], [0.241, 7.5, 7.617], [7.921, 3.253, 7.375], [10.97, 10.884, 1.878], [0.102, 7.746, 2.862], [6.424, 10.302, 8.225], [10.217, 2.601, 7.264], [5.905, 5.775, 0.297], [3.572, 1.506, 2.322], [7.635, 3.066, 5.072], [1.492, 9.005, 9.05], [1.525, 4.902, 5.765], [8.354, 0.67, 5.016], [5.927, 8.167, 11.365], [5.704, 2.832, 2.121], [4.289, 8.917, 5.66], [8.051, 3.005, 10.845], [2.378, 10.887, 11.08], [11.052, 9.386, 4.578], [8.609, 10.614, 7.034], [7.304, 5.636, 3.422], [8.461, 5.467, 7.927], [7.717, 1.91, 1.491], [5.057, 11.194, 6.395], [5.764, 8.143, 9.011], [10.631, 1.482, 0.784], [3.717, 7.168, 3.623], [10.82, 5.428, 8.537], [2.239, 5.833, 0.112], [6.198, 0.048, 4.256], [0.805, 1.8, 4.717], [6.058, 9.616, 2.775], [1.034, 2.685, 0.066], [5.161, 5.912, 6.164], [0.368, 5.317, 3.531], [9.218, 0.976, 10.41], [9.519, 4.523, 0.523], [9.676, 3.026, 2.362], [2.11, 0.375, 6.12], [10.222, 0.459, 8.281], [2.183, 4.027, 7.975], [5.708, 11.334, 10.406], [8.146, 6.297, 1.177], [7.629, 11.182, 0.308], [0.148, 4.857, 10.817], [1.998, 1.354, 9.794], [1.071, 11.252, 8.215], [3.386, 5.416, 9.504], [9.832, 8.507, 6.373], [6.157, 5.873, 8.379], [2.083, 9.797, 4.668], [3.455, 7.642, 8.548], [10.522, 0.214, 4.057], [8.488, 6.537, 5.795]]}}, "run_times": ["melt and quenches on learned NEPs in LAMMPS, and an anneal on PET-MAD-S 1.6, 6 runs (100 atoms): 3,586 to 6,724 s each on 4 vCPUs (AMD EPYC).", "r²SCAN+rVV10 relaxation in VASP, 6 runs (100 atoms): 343 to 515 s each on 16 vCPUs (AMD EPYC).", "r²SCAN response to a field in VASP (100 atoms): 921 s on 16 vCPUs (Intel Xeon).", "r²SCAN+rVV10 force constants in VASP (100 atoms): 407 s on 16 vCPUs (AMD EPYC).", "r²SCAN+rVV10 elastic constants in VASP, 6 runs (100 atoms): 616 to 1,204 s each on 16 vCPUs (AMD EPYC).", "HSE06 levels in VASP, 4 runs (100 atoms): 63 to 95 s each on 16 vCPUs (AMD EPYC, Intel Xeon).", "r²SCAN optical spectrum in VASP, 4 runs (100 atoms): 217 to 325 s each on 16 vCPUs (AMD EPYC, Intel Xeon).", "r²SCAN response to a field in VASP, with no result, 3 runs: 38 to 53 s each on 16 vCPUs (AMD EPYC, Intel Xeon)."]}